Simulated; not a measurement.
{"material": "P4/mmm MnAl(001) on P-4m2 InGaAs₂(112) [zincblende (110)]", "family": "metals on semiconductors and insulators", "design": {"substrate": "InGaAs2", "film": "MnAl", "fit": 1}, "method": "One abrupt interface between two stoichiometric slabs in vacuum, at 0 K, with the film strained to the substrate. Indices are on the axes of each space group's standard setting. Each crystal was relaxed beforehand in r²SCAN+rVV10 in VASP. The learned potential PET-MAD ranked its faces and endings, and with D3 chose the arrangement, and but for magnetic metals and some other magnets set the film's thinning and inner displacements and each slab's far face, which DFT holds as they are. r²SCAN+rVV10 in our DFT code (PAW, 480 eV, dipole correction) relaxed up to 6 Å on each side of the interface, and the same atoms of each slab alone, for up to three pairs of endings. The values are those of the pair with the highest work of separation less the cost of its two cuts, which is the potential's less what the bare slabs gain in DFT. Band edges are those of the unstrained bulk crystals in HSE06, plus any spin–orbit shift from r²SCAN in VASP, lined up by the atoms' potentials in each slab's middle, and followed to the interface along any field there.", "check_against_measurements": {"summary": "The barriers were compared with published measurements on 249 pairs, whatever face was measured and with a pair's two barriers related by its measured gap, and were 0.45 eV off for electrons and 0.53 for holes (root mean square), with the largest misses on wide gaps. Their differences between two substrates under one metal beat predicting none, though for electrons only narrowly without the gaps of over 5 eV, but those between two metals on one substrate didn't: they were 0.44 eV off against 0.38, though 70% of those measured at 0.2 eV or more had the right sign. The works were compared with those of 62 pairs, mostly from liquid drops on ceramics or glass and then raised by 28% (the median by which the solid metals' calculated surface energies exceed their liquids' measured surface tensions), and were 0.76 J/m² too high on average, most of all on nitrides, SiC and diamond, and their differences were worse than predicting none (1.04 against 0.54 J/m²). The dipole is unchecked. Where two metals' barriers were calculated to differ by 0.65 eV or more, the measured difference was typically a third of that, so a ranking of metals is the calculation's, and may not hold in real contacts. The 25 electron barriers that were calculated at 0.6 eV or less, with 1.5 eV or more for holes, were 0.5 eV too low on average. About a fifth of the library was added after this comparison: most of its magnets, ordered alloys and semimetals, every crystal of over 24 atoms, and those with Pr, Nd or a noble gas. Eleven electron barriers with those metals, seven of them Cr's, were then 0.77 eV off, or 0.43 without Cr on BN, which was 2.2 eV too low. Three more were stopped unfinished.", "properties": {"electron barrier": {"bar": "missed, with an error in a change of substrate of 0.63 eV, against a bar of 0.40 and 1.31 for predicting no change", "least_change_taken_as_resolved": "0.65 eV"}, "hole barrier": {"bar": "missed, with an error in a change of substrate of 0.80 eV, against a bar of 0.40 and 1.71 for predicting no change", "least_change_taken_as_resolved": "0.8 eV"}}, "failed": {"a barrier's change between two metals on one substrate": "an error of 0.44 eV, against a bar of 0.40 and 0.38 for predicting no change", "work of separation": "an error in a change of 1.04 J/m², against a bar of 0.45 and 0.54 for predicting no change"}}, "known_limit": "Against measurements of liquid metals on crystals with a gap, this method's works of separation did worse than predicting no change. They are those of ideal, clean faces, and can be many times the measured ones, above all on diamond, SiC and nitrides.", "warnings": ["r²SCAN often makes a magnetic metal's moments too large, as it may MnAl's.", "InGaAs₂ is a small ordered cell, which stands for a crystal whose mixed atoms are usually disordered. Its gap and band edges may differ from a random one's by a few tenths of an eV.", "Nothing tests how far the two crystals would react in time, or whether this interface could be grown. Other faces, endings or oxygen contents can give very different values."], "caution": "Some of these results are doubtful; see the notes after them.", "substrate": {"formula": "InGaAs2", "space_group": "P-4m2", "lattice_lengths_A": [4.129, 4.129, 5.929], "face": "(112)", "cells_in_the_ending": 1, "outer_planes_before_relaxing": "InGaAs₂, InGaAs₂ at 2.2 Å", "on_the_relaxed_bare_face": "each element's outermost atom lies at a depth of 0.0 Å for As, 0.7 Å for In and 0.8 Å for Ga", "hse06_gap_eV": 0.56, "r2scan_rvv10_gap_without_spin_orbit_coupling_eV": 0.33, "spin_orbit_coupling_included": true, "bare_ionisation_energy_eV": 5.05, "bare_electron_affinity_eV": 4.49}, "film": {"formula": "MnAl", "space_group": "P4/mmm", "lattice_lengths_A": [2.79, 2.79, 3.52], "face": "(001)", "cells_in_the_ending": 1, "outer_planes_before_relaxing": "Mn, Al at 1.8 Å", "on_the_relaxed_bare_face": "each element's outermost atom lies at a depth of 0.0 Å for Mn and 1.7 Å for Al", "note": "The lattice lengths are the unstrained crystal's, and the bare levels the strained film's.", "bare_work_function_eV": 3.8}, "fit": "6 cells of MnAl(001) on 1 of InGaAs₂(112), with [100] along [1-10], in 48.6 Å² and 92 atoms; the film is strained by +4.6% and −0.6% in the plane and −2.2% along its normal", "values": {"electron_barrier_eV": -0.1, "hole_barrier_eV": 0.66, "work_of_separation_J_per_m2": 1.99, "shortest_distance_across_A": 2.41, "interface_dipole_eV": -0.59}, "standard_errors": {"electron_barrier_eV": 0.2, "hole_barrier_eV": 0.2, "interface_dipole_eV": 0.2}, "definitions": {"electron_barrier_eV": "The substrate's conduction edge less the Fermi level.", "hole_barrier_eV": "The Fermi level less the substrate's valence edge.", "work_of_separation_J_per_m2": "The energy to part the interface into two relaxed slabs, with the film still strained.", "shortest_distance_across_A": "The shortest distance between an atom of the substrate and one of the film.", "interface_dipole_eV": "How far joining raises the film's levels against the substrate's, from where a common vacuum level puts them.", "standard_errors": "Rough allowances for tied endings, a field in a slab, charge in r²SCAN's bands or a semimetal's gap on the k-mesh. They aren't statistical, and leave out the method's own error."}, "search": ["the learned potential PET-MAD, with D3's dispersion, relaxed 32 placings of 2 pairs of endings, and has a work of separation of 3.24 J/m² for this one", "InGaAs₂ ends, before relaxing and in one cell of its face, in InGaAs₂, InGaAs₂ at 2.2 Å", "MnAl ends, before relaxing and in one cell of its face, in Mn, Al at 1.8 Å", "InGaAs₂'s indices are on its ordered cell's axes, and its (112) is the (110) face of its parent zincblende", "the potential has no spin, and was given Cr in place of Mn", "in the search, magnetic MnAl kept its bulk's structure throughout"], "other_endings": ["in the same DFT with MnAl ending in Al, Mn at 1.8 Å, which ranks 0.38 J/m² behind: electron barrier 0.19 eV, hole barrier 0.37 eV, dipole −0.40 eV and work of separation 1.60 J/m², with a bare work function of 4.28 eV for MnAl and Al–As nearest across (its joined cell's furthest atom, of As, moved 0.32 Å; less sure, for charge in r²SCAN's own bands)"], "bonding": "shortest distance across 2.41 Å (Mn–As, the film's atom first); contacts within 1.17 times their covalent radii and 0.7 Å of both atoms' shortest: Mn–As 16.5 per nm² at 2.41–2.82 Å, Mn–Ga 8.2 per nm² at 2.54–2.62 Å, Mn–In 8.2 per nm² at 2.69–2.96 Å", "magnetism": ["bulk MnAl is antiferromagnetic, with 3.1 µB on Mn, which came lowest from 6 collinear starts in VASP's r²SCAN before it was relaxed, by 30 meV for each magnetic atom; longer and non-collinear orders weren't tried, and the real crystal's may differ", "in our DFT code's spheres, which differ from VASP's, its magnetic atoms nearest the interface have 3.2 to 3.4 µB on Mn, against 3.8 µB on Mn at the bare face; inside the slab they have 3.1 µB on Mn", "MnAl's cells are counted as magnetic ones, and its slab's moments needn't cancel", "with spins started as in the bulk, the joined cell has −0.9 µB, and its parts 6.0"], "moments_of_the_structures_atoms_bohr_magnetons": [-0.0, -0.0, -0.0, -0.0, -0.0, -0.0, -0.0, -0.0, -0.0, -0.0, -0.0, -0.0, -0.0, -0.0, -0.0, -0.0, -0.0, -0.0, -0.0, -0.0, -0.0, -0.0, -0.0, -0.0, -0.0, -0.0, -0.0, -0.0, -0.0, -0.0, -0.0, -0.0, -0.0, -0.0, -0.0, -0.01, -0.02, -0.0, -0.01, -0.02, -0.13, -0.05, -0.14, -0.15, 0.02, -3.21, 0.0, 3.14, -0.0, -3.16, -0.02, 3.22, 0.02, -3.2, -0.0, 3.14, 0.0, -3.16, -0.02, 3.29, 0.02, -3.21, -0.0, 3.14, -0.0, -3.14, -0.01, 3.23, 0.02, -3.21, 0.0, 3.13, -0.0, -3.16, -0.02, 3.29, 0.02, -3.21, 0.0, 3.13, -0.0, -3.18, -0.02, 3.42, 0.02, -3.21, 0.0, 3.14, -0.0, -3.14, -0.02, 3.21], "structure": {"cell_A": [[5.839, 0.0, 0.0], [0.0, 8.321, 0.0], [0.0, 0.0, 50.4]], "symbols": "As In Ga As As In Ga As As In Ga As As In Ga As As In Ga As As In Ga As As In Ga As As In Ga As As In Ga As As In Ga As As In Ga As Al Mn Al Mn Al Mn Al Mn Al Mn Al Mn Al Mn Al Mn Al Mn Al Mn Al Mn Al Mn Al Mn Al Mn Al Mn Al Mn Al Mn Al Mn Al Mn Al Mn Al Mn Al Mn Al Mn Al Mn", "substrate_atoms": 44, "positions_from_the_learned_potential_A": [[4.31, 1.68, 7.66], [5.43, 3.92, 8.4], [5.42, 8.0, 8.46], [4.08, 6.08, 7.82], [1.47, 7.96, 10.0], [2.94, 1.8, 9.93], [2.93, 5.97, 10.01], [1.48, 3.97, 10.17], [4.37, 5.92, 12.05], [5.82, 8.09, 12.17], [5.82, 3.9, 12.16], [4.33, 1.92, 12.19], [1.46, 3.85, 14.14], [2.92, 6.02, 14.22], [2.92, 1.86, 14.22], [1.46, 8.18, 14.31], [4.38, 1.8, 16.22], [5.84, 3.97, 16.3], [-0.0, 8.13, 16.3], [4.38, 6.13, 16.39], [1.46, 8.08, 18.3], [2.92, 1.92, 18.38], [2.92, 6.08, 18.38], [1.46, 4.09, 18.47], [4.38, 6.03, 20.38], [-0.0, 8.19, 20.46], [5.84, 4.03, 20.46], [4.38, 2.04, 20.55], [1.46, 3.98, 22.46], [2.92, 6.15, 22.54], [2.92, 1.98, 22.54], [1.46, 8.31, 22.63], [4.36, 1.93, 24.57], [0.07, 4.06, 24.67], [5.75, 8.24, 24.52], [4.42, 6.21, 24.69], [1.32, 8.14, 26.49], [2.87, 1.93, 26.73], [2.95, 6.31, 26.62], [1.6, 4.23, 26.81], [3.57, 6.89, 29.15], [0.59, 7.25, 28.8], [0.66, 4.3, 29.09], [3.64, 1.72, 29.28], [0.68, 1.58, 42.74], [5.06, 2.97, 41.02], [0.68, 1.58, 39.3], [5.06, 2.97, 37.58], [0.68, 1.58, 35.86], [5.06, 2.97, 34.14], [0.68, 1.58, 32.41], [5.06, 2.97, 30.69], [0.68, 7.13, 42.74], [5.06, 0.2, 41.02], [0.68, 7.13, 39.3], [5.06, 0.2, 37.58], [0.68, 7.13, 35.86], [5.06, 0.2, 34.14], [0.68, 7.13, 32.41], [5.06, 0.2, 30.69], [0.68, 4.36, 42.74], [5.06, 5.74, 41.02], [0.68, 4.36, 39.3], [5.06, 5.74, 37.58], [0.68, 4.36, 35.86], [5.06, 5.74, 34.14], [0.68, 4.36, 32.41], [5.06, 5.74, 30.69], [3.6, 1.58, 42.74], [2.14, 2.97, 41.02], [3.6, 1.58, 39.3], [2.14, 2.97, 37.58], [3.6, 1.58, 35.86], [2.14, 2.97, 34.14], [3.6, 1.58, 32.41], [2.14, 2.97, 30.69], [3.6, 7.13, 42.74], [2.14, 0.2, 41.02], [3.6, 7.13, 39.3], [2.14, 0.2, 37.58], [3.6, 7.13, 35.86], [2.14, 0.2, 34.14], [3.6, 7.13, 32.41], [2.14, 0.2, 30.69], [3.6, 4.36, 42.74], [2.14, 5.74, 41.02], [3.6, 4.36, 39.3], [2.14, 5.74, 37.58], [3.6, 4.36, 35.86], [2.14, 5.74, 34.14], [3.6, 4.36, 32.41], [2.14, 5.74, 30.69]], "relaxed_positions_A": [[4.31, 1.68, 7.66], [5.43, 3.92, 8.4], [5.42, 8.0, 8.46], [4.08, 6.08, 7.82], [1.47, 7.96, 10.0], [2.94, 1.8, 9.93], [2.93, 5.97, 10.01], [1.48, 3.97, 10.17], [4.37, 5.92, 12.05], [5.82, 8.09, 12.17], [5.82, 3.9, 12.16], [4.33, 1.92, 12.19], [1.46, 3.85, 14.14], [2.92, 6.02, 14.22], [2.92, 1.86, 14.22], [1.46, 8.18, 14.31], [4.38, 1.8, 16.22], [5.84, 3.97, 16.3], [0.0, 8.13, 16.3], [4.38, 6.13, 16.39], [1.46, 8.08, 18.3], [2.92, 1.92, 18.38], [2.92, 6.08, 18.38], [1.46, 4.09, 18.47], [4.38, 6.03, 20.38], [0.0, 8.19, 20.46], [5.84, 4.03, 20.46], [4.38, 2.04, 20.55], [1.46, 3.98, 22.46], [2.92, 6.15, 22.54], [2.92, 1.98, 22.54], [1.46, 8.31, 22.63], [4.35, 1.92, 24.57], [0.07, 4.04, 24.68], [5.76, 8.24, 24.53], [4.43, 6.2, 24.67], [1.34, 8.16, 26.49], [2.9, 1.94, 26.76], [2.93, 6.29, 26.59], [1.58, 4.22, 26.82], [3.6, 6.82, 29.03], [0.57, 7.3, 28.82], [0.71, 4.34, 29.13], [3.7, 1.79, 29.26], [0.71, 1.61, 42.82], [5.09, 2.99, 41.1], [0.71, 1.61, 39.37], [5.09, 2.99, 37.65], [0.71, 1.61, 35.93], [5.1, 2.99, 34.21], [0.72, 1.59, 32.45], [5.13, 3.02, 30.77], [0.71, 7.15, 42.82], [5.09, 0.22, 41.1], [0.71, 7.15, 39.37], [5.09, 0.22, 37.65], [0.71, 7.15, 35.93], [5.1, 0.22, 34.21], [0.71, 7.16, 32.46], [5.01, 0.23, 30.75], [0.71, 4.38, 42.82], [5.09, 5.77, 41.1], [0.71, 4.38, 39.37], [5.09, 5.77, 37.65], [0.71, 4.38, 35.93], [5.09, 5.77, 34.21], [0.72, 4.39, 32.49], [5.08, 5.74, 30.74], [3.63, 1.61, 42.82], [2.17, 2.99, 41.1], [3.63, 1.61, 39.37], [2.17, 2.99, 37.65], [3.63, 1.61, 35.93], [2.16, 2.99, 34.21], [3.63, 1.61, 32.52], [2.18, 3.01, 30.77], [3.63, 7.15, 42.82], [2.17, 0.22, 41.1], [3.63, 7.15, 39.37], [2.17, 0.22, 37.65], [3.63, 7.15, 35.93], [2.16, 0.22, 34.21], [3.63, 7.15, 32.51], [2.22, 0.22, 30.69], [3.63, 4.38, 42.82], [2.17, 5.77, 41.1], [3.63, 4.38, 39.37], [2.17, 5.77, 37.65], [3.63, 4.38, 35.93], [2.17, 5.77, 34.21], [3.64, 4.38, 32.49], [2.18, 5.76, 30.77]], "largest_force_eV_per_A": 0.065}, "notes_on_the_results": {"warnings": ["The Fermi level has reached r²SCAN's own conduction band, whose carriers hold it back, so the barriers are less sure. The edges are read just behind the relaxed atoms.", "A negative barrier's size isn't reliable, since the edges were corrected after the charge had settled, and the k-mesh misses the band's extremum. It means that there is little or no barrier, and that the other is about the gap.", "The MnAl that is made as a ferromagnet has extra Mn (Fang et al., Sci. Rep. 8, 2525), which this crystal lacks.", "The crystals have begun to react or mix, and the values include that. These atoms have lost at least half of their shortest bonds to their own crystal, and are bonded to the other: 1 Ga of InGaAs₂ (from As to Mn) and 1 As of InGaAs₂ (from In to Mn)."]}, "run_times": ["structure search with the learned potential PET-MAD and D3 (92 atoms): 122 s on 16 vCPUs (Intel Xeon).", "r²SCAN+rVV10 potentials and edges of a bulk crystal in our DFT code (4 atoms): 6 s on 16 vCPUs (AMD EPYC).", "HSE06 band edges of a bulk crystal in our DFT code (4 atoms): 7 s on 16 vCPUs (AMD EPYC).", "r²SCAN+rVV10 relaxation of a slab in our DFT code, 5 runs (44 to 92 atoms): 15 to 617 s each on 16 vCPUs (AMD EPYC).", "r²SCAN+rVV10 single point of a slab in our DFT code, 2 runs (92 atoms): 259 to 409 s each on 60 vCPUs (AMD EPYC, Intel Xeon).", "r²SCAN+rVV10 single point of a slab in our DFT code, 3 runs (44 to 48 atoms): 15 to 159 s each on 16 vCPUs (AMD EPYC, Intel Xeon)."]}